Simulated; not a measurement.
{"formula": "HfTe2", "space_group": "P-3m1", "property": "sound speeds, the Debye temperature, and rough estimates of the thermal conductivity", "method": {"name": "Christoffel's equation for sound, starting from the crystal as relaxed in PBEsol", "program": "dft", "run_in": "PBEsol", "by_quantity": ["Debye temperature, longitudinal speed of sound, transverse speed of sound: PBEsol, from the elastic constants"], "in_general": "The elastic constants, from strained cells in the ground state's own method, give the speeds and the Debye temperature. Cahill's model gives the conductivity of a glass, and Slack's formula a rough one for the crystal, with no scattering calculated and the anharmonicity guessed from Poisson's ratio. In our test on 51 measured crystals, with r²SCAN's elastic constants, Slack's was typically off by a factor of 2.6, either way. The ground state's own program gives the stresses. Our own scripts fit the elastic constants to them, and apply the published formulas.", "caveats": ["PBEsol has no long-range dispersion forces, so any speed that rests on contacts between neutral layers, chains or molecules is unsure."]}, "notes": ["PBEsol has no long-range dispersion forces, so any speed that rests on contacts between neutral layers, chains or molecules is unsure."], "values": {"longitudinal_sound_speed_of_a_polycrystal_in_km/s": 2.59, "shear_sound_speed_of_a_polycrystal_in_km/s": 1.62, "Debye_mean_of_the_sound_speeds_in_km/s": 1.74, "highest_sound_speed_in_any_direction_in_km/s": 3.03, "lowest_sound_speed_in_any_direction_in_km/s": 1.36, "acoustic_impedance_of_a_polycrystal_in_MRayl": 21.6, "Debye_temperature_from_the_elastic_constants_in_K": 169, "least_lattice_thermal_conductivity_at_300_K_by_Cahill's_model_in_W/(m_K)": 0.34, "lattice_thermal_conductivity_at_300_K_by_Slack's_formula_in_W/(m_K)": null}, "structure": {"cell": {"a": 3.877, "c": 6.635}, "sites": [["Hf", "1a", 0, 0, 0], ["Te", "2d", "1/3", "2/3", 0.2687]], "relaxed_in": "PBEsol", "starting_structure": "a calculated one from the Materials Project"}, "notes_on_the_results": {"notes": ["Sound, from the elastic constants by the DFT code's PBEsol: in a polycrystal 2.59 km/s lengthwise and 1.62 in shear, from a bulk modulus of 27.1 GPa, a shear modulus of 21.8 GPa and a density of 8.34 g/cm³. Its acoustic impedance is 21.6 MRayl.", "The three waves' speeds in km/s are 3.00, 1.98 and 1.36 along a; 2.13, 1.43 and 1.43 along c. Over all directions they range from 1.36 to 3.03.", "Debye temperature: 169 K, from a mean speed of 1.74 km/s, which is over the single crystal's directions and weights the slowest waves most.", "Cahill's model gives 0.34 W/(m K) at 300 K for the conductivity that its lattice would have as a glass, which is roughly the least that it could have.", "In PBEsol it is a metal, whose electrons carry and scatter heat, so Slack's estimate is left out."]}, "run_times": {"this_calculation": ["PBEsol relaxation in a fixed cell for the elastic constants, 4 runs (3 atoms, 3,971 k-points): from 32 s (4 steps) to 50 s (5 steps) on 16 vCPUs (AMD EPYC), summing to 2.8 min."]}}